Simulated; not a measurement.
{"formula": "LiNiPaS3", "space_group": "P2_1/m", "property": "orbital make-up of the electronic states", "method": {"name": "r²SCAN, with Löwdin's projections of the states", "program": "our DFT code", "known_error": "In our tests on 61 crystals, our DFT code and VASP agreed within 0.05 eV on a centre and 1 point on a share nine times in ten, but another choice of orbitals often changes a share by 10 to 60% of itself, and typically moves a centre by 0.1 eV, or by 0.3 for an early metal's d and 0.7 for a metal's p."}, "notes": ["Our DFT code projects the states on free atoms' orbitals, made orthogonal by Löwdin's method, and our own script averages over energy, so counts and shares are approximate.", "A shell's centre is the mean energy of the middle 80% of its filled states, over all its element's atoms, and its marks are the means around their 10% and 90% points. Its count includes its share of the bonds, so a formally empty shell has one too.", "Energies are from the valence-band top, and states are counted down to −12 eV, or −17 for Pa 6d and S 3p. A shell may have gaps between its marks, so its centre is a mean and needn't be a level. Weight in a distant band can pull a mark far out, and the centre too.", "In reality the 5f states of Pa are much changed by spin–orbit coupling and by correlation, which are left out, so their figures are only a rough guide.", "The shares of the highest filled and the lowest empty state are means over any states that are degenerate with them. Those within 0.3 eV can differ, since a flatter band nearby can outweigh that state.", "The rest of the states lies in shells that aren't named, such as most elements' outer s, or in no orbital, as between the atoms. Most metals' empty p shells aren't projected on, so their neighbours' counts and shares take in part of that weight.", "The d shell of Pa is wide enough to take in part of the neighbours' states, so its weight in the filled states can be too high.", "The remaining notes are on the crystal's structure and ground state.", "Few compounds of Pa have been made, so a missing competing phase is likelier than usual.", "The ground state's two gaps alone don't show whether spin–orbit coupling has inverted the bands.", "With spin–orbit coupling a gap in r²SCAN is usually too narrow, unless the bands are inverted, so it needn't be nearer the real one than the gap without."], "caution": "The crystal's structure or ground state is in some doubt; see the notes after the results.", "structure": {"cell": {"a": 7.486, "b": 3.723, "c": 7.992, "beta": 102.1}, "sites": [["Li", "2e", 0.1448, 0.25, 0.1585], ["Ni", "2e", 0.5904, 0.25, 0.586], ["Pa", "2e", 0.6778, 0.25, 0.2492], ["S", "2e", 0.0953, 0.25, 0.838], ["S", "2e", 0.2717, 0.25, 0.4872], ["S", "2e", 0.5879, 0.25, 0.8643]], "relaxed_in": "r²SCAN", "starting_structure": "a calculated one from the Alexandria database"}, "values": {"filled_shells": {"Ni 3d": {"electrons_per_atom": 8.8, "centre_eV": -1.75, "lower_mark_eV": -4.3, "upper_mark_eV": -0.5}, "Pa 6d": {"electrons_per_atom": 2.8, "centre_eV": null, "lower_mark_eV": null, "upper_mark_eV": -1.5}, "Pa 5f": {"electrons_per_atom": 1.7, "centre_eV": -2.12, "lower_mark_eV": -4.7, "upper_mark_eV": -0.3}, "S 3p": {"electrons_per_atom": 4.5, "centre_eV": -4.09, "lower_mark_eV": -6.0, "upper_mark_eV": -2.0}}, "shares_within_0.3_eV_of_the_valence_band_top_percent": {"Ni 3d": 55, "Pa 5f": 20, "S 3p": 16, "Pa 6d": 5, "the rest": 3}, "shares_within_0.3_eV_of_the_conduction_band_bottom_percent": {"Pa 5f": 85, "Pa 6d": 6, "S 3p": 4, "Ni 3d": 3, "the rest": 2}, "shares_of_the_highest_filled_state_percent": {"Ni 3d": 45, "Pa 5f": 27, "S 3p": 21, "Pa 6d": 3, "the rest": 4}, "shares_of_the_lowest_empty_state_percent": {"Pa 5f": 88, "Pa 6d": 6, "S 3p": 2, "Ni 3d": 2, "the rest": 2}}, "ground_state": {"method": "r²SCAN", "program": "our DFT code", "energy_above_hull_meV_per_atom": 35, "magnetic_order": "none"}, "notes_on_the_results": {"notes": ["Part of Pa 6d lies far down, among the s bands, which pull its lower mark down to −13.7 eV, and can pull its centre too, which comes out at −5.53 eV, so neither is given as a value.", "The remaining notes are on the crystal's structure and ground state.", "In r²SCAN, a gap as narrow as this crystal's is often half the real one, or less."]}, "run_times": {"this_property": ["Our DFT code, r²SCAN single point with density of states (12 atoms, 128 k-points, 840-point k-mesh for the density of states): 54 s on 16 vCPUs (Intel Xeon)."]}}